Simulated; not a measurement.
{"formula": "Hf2AlGe3", "space_group": "Amm2", "property": "optical response and colour of a metal", "method": {"name": "r²SCAN", "program": "dft", "known_error": "In our tests on 21 metals, its reflectance near 633 nm missed the measured one by 4 percentage points in the median, but by 19 to 28 in copper, TiN and AuAl₂, and in an earlier test by 38 in VN."}, "notes": ["The spectrum is that of independent particles, without local fields or spin–orbit coupling. The free electrons' damping isn't calculated, but taken as 0.1 eV. The transitions between bands are smeared by 0.1 eV, and their lifetimes, which would smooth peaks and dips, are left out.", "A reflectance is a flat surface's at normal incidence, and the colour is that of its mirror reflection in daylight. They and ε are means over polarisations. The film is free-standing and has that mean ε, and the sunlight is AM1.5G. The sphere is far smaller than the wavelength, and a value for a range is a mean over photon energy. The dip is the lowest clear local minimum from 390 to 750 nm, and its place is only rough.", "The lowest plasmon is taken as the first energy at which ε₁ rises through zero with an ε₂ under 2, or under 5 if that zero is sharp. The strongest peak of energy loss can lie far higher. Over 8 eV ε₁ often grazes zero, so the plasmon can be many eV wide, and another zero could have counted. Its energy hasn't been tested against measurement."], "structure": {"cell": {"a": 3.765, "b": 3.797, "c": 14.806}, "sites": [["Hf", "2a", 0, 0, 0], ["Hf", "2b", 0.5, 0, 0.201], ["Al", "2a", 0, 0, 0.3501], ["Ge", "2a", 0, 0, 0.664], ["Ge", "2b", 0.5, 0, 0.5356], ["Ge", "2b", 0.5, 0, 0.8512]], "relaxed_in": "r²SCAN", "starting_structure": "a calculated one, made by putting other elements into a structure from the Materials Project or the Crystallography Open Database and relaxing it with the learned potential PET-OMat"}, "values": {"unscreened_plasma_energy_of_free_electrons_eV": 3.83, "least_unscreened_plasma_energy_over_polarisations_eV": 2.94, "polarisation_of_plasmon_and_onset": "along b", "lowest_plasmon_eV": 18.22, "interband_onset_eV": null, "reflectance_percent": {"450 nm": 52, "550 nm": 53, "633 nm": 50, "650 nm": 50}, "permittivity_at_633_nm": {"ε1": 10, "ε2": 22}, "dip_in_reflectance": {"wavelength_nm": 650, "reflectance_percent": 50}, "interband_ε2": {"0.5 eV": 36, "0.75 eV": 32, "1 eV": 31, "1.25 eV": 26, "1.5 eV": 25, "2 eV": 22, "3 eV": 22, "5 eV": 14}, "colour_CIELAB": {"L*": 77, "a*": -1, "b*": 0, "C*": 1}, "sunlight_absorbed_by_an_opaque_piece_percent": 45, "daylight_through_a_10_nm_film_percent": 18, "width_of_hyperbolic_range_eV": 0.0, "absorption_of_a_small_sphere_in_water_um2_per_um3": {"400 to 700 nm": 9.4, "700 to 1350 nm": 4.7}, "mean_interband_ε2_from_800_to_2500_nm": 29}, "ground_state": {"method": "r²SCAN", "program": "dft", "energy_above_hull_meV_per_atom": 0, "magnetic_order": "none"}, "notes_on_the_results": {"notes": ["The free electrons' plasma energy is 3.83 eV (3.4 along a, 4.9 along b and 2.9 along c). The plasmon is given for light polarised along b, where the crystal conducts best. That polarisation's ε₁ first rises through zero at 1.21 eV, but with an ε₂ of 18 that is too damped to count as a plasmon. The lowest zero that is sharp, or has little loss, is the plasmon at 18.22 eV.", "For light polarised along b, the ε₂ of the transitions between bands is already over 1 at 0.3 eV, the lowest energy that is looked at, so no onset is given. A clear window, in which it stays under 1 just above the plasmon, is looked for only where the plasmon lies under 5 eV.", "At 633 nm, depending on the polarisation, it reflects 52% along a, 46% along b and 53% along c, a contrast of 7 points.", "The absorption of a small sphere of it in water has no strong, clear peak between 0.5 and 5 eV, but rises to 38 μm² per μm³ by 5 eV. The sphere's plasmon needs ε₁ near −3.5 and a small ε₂.", "From 2.92 eV to 3.79 eV, ε₁ is negative for one polarisation and positive for another, and that is the widest of several such stretches. But to count as hyperbolic it has to be larger in size than ε₂ in both, and no such range is 0.05 eV wide. Within that stretch it comes nearest at 3.46 eV, where ε is −0.36 + 26i along a, 3.1 + 20i along b and −3.1 + 20i along c."]}, "run_times": {"this_property": ["r²SCAN single point with independent-particle optics (6 atoms, 512 k-points, 256-point k-mesh for the optics, 91 bands, k·p interpolation between the k-points): 69 s on 4 vCPUs (AMD EPYC)."]}}